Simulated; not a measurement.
{"formula": "AgAl3As2Se2", "space_group": "P-4m2", "property": "lattice thermal conductivity", "of": {"temperature_K": 300}, "method": {"name": "the phonons' Boltzmann equation with three-phonon, four-phonon and isotope scattering, and wave-like tunnelling between branches, on forces from r²SCAN", "program": "The DFT code, phono3py 4.13 and FourPhonon 1.3, with our own scripts for the force constants", "known_error": "In our test of r²SCAN near 300 K on 44 crystals that are bonded in three dimensions, it lay typically 13% above single crystals' measured values and 50% above polycrystals', and one in ten was off by a factor of 2."}, "notes": ["The crystal is taken as perfectly ordered, and any mixing of its elements on one kind of site, as in a solid solution, would usually lower the conductivity, and greatly if their masses differ widely.", "The conductivity is a mean over directions, for the perfect lattice as it is at 0 K, whether or not that survives to this temperature.", "The force constants were fitted to the forces in 140 randomly displaced supercells, with Born charges found by perturbation theory with r²SCAN.", "The strongest bonds set the cubic forces' share, which says little of a loosely held atom.", "The carriers' medians are weighted by the heat that each mode carries, and that of the free path needn't be the product of the other two. These medians follow whichever modes still carry the heat, so more scattering can raise them.", "The carriers' speed along a direction is only its part that way, and the figures that name no direction are of the mean.", "Branches are counted from the lowest at each wavevector.", "The phonons' mesh has 1,445 wavevectors, and a listed mode's share of the heat is that of all its equivalent wavevectors together. The modes nearest Γ also stand for the longer waves that the mesh misses, so their shares, and those of the lowest frequencies, depend on the mesh. The four-phonon rates are sampled at random, so the lifetime and share of a mode that is scattered mostly that way can be far off.", "Tunnelling between branches is in the conductivity, and is left out of the shares of the heat and of the medians.", "The grains' walls are taken to scatter every phonon. The values by axis within one grain have the bulk crystal's tunnelling.", "Wavevectors q are in the reciprocal axes of the conventional cell.", "The remaining notes are on the crystal's structure and ground state.", "r²SCAN puts Cu's and Ag's filled d levels too high, so such a compound's gap is typically 0.6 to 1.1 eV too narrow, and can close."], "caution": "Some of these results are doubtful; see the notes after them.", "structure": {"cell": {"a": 3.989, "c": 11.963}, "sites": [["Ag", "1a", 0, 0, 0], ["Al", "1d", 0, 0, 0.5], ["Al", "2f", 0.5, 0.5, 0.2622], ["As", "2g", 0, 0.5, 0.3806], ["Se", "2g", 0, 0.5, 0.8536]], "relaxed_in": "r²SCAN", "starting_structure": "a calculated one, made by putting other elements into a structure from the Materials Project or the Crystallography Open Database and relaxing it with the learned potential PET-OMat"}, "values": {"conductivity_W_per_m_K": 2.6, "conductivity_by_axis_W_per_m_K": {"a": 3.5, "b": 3.5, "c": 0.87}, "isotopically_pure_conductivity_W_per_m_K": 2.6, "conductivity_in_100_nm_grains_W_per_m_K": 2.1, "conductivity_by_axis_within_one_100_nm_grain_W_per_m_K": {"a": 2.8, "b": 2.8, "c": 0.53}, "frequency_below_which_heat_is_carried_in_100_nm_grains_cm-1": {"50%": 90, "90%": 352}, "percent_of_heat_by_the_lowest_three_branches_in_100_nm_grains": 16, "lattice_thermal_diffusivity_mm2_per_s": 1.7, "isochoric_heat_capacity_MJ_per_m3_K": 1.58, "heat_carriers": {"median_free_path_nm": 13, "median_speed_km_per_s": 1.9, "median_lifetime_ps": 6.6, "percent_of_heat_capacity_that_carries_half_the_heat": 3.7}, "heat_carriers_along_the_best_direction": {"median_speed_km_per_s": 1.6, "median_lifetime_ps": 6.1, "percent_of_heat_capacity_that_carries_half_the_heat": 2.6}, "heat_carriers_along_the_worst_direction": {"median_speed_km_per_s": 2.0, "median_lifetime_ps": 32, "percent_of_heat_capacity_that_carries_half_the_heat": 0.05}, "frequency_below_which_heat_is_carried_cm-1": {"50%": 81, "90%": 334}, "percent_of_heat_by_frequency_cm-1": {"0 to 50": 29, "50 to 100": 39, "100 to 150": 17, "150 to 200": 4, "200 to 250": 1, "250 to 300": 0, "300 to 350": 2, "350 to 400": 8}, "percent_of_heat_by_branch": {"1": 9, "2": 11, "3": 7, "4": 19, "5": 15, "6": 10, "7 to 24": 29}, "modes_that_carry_the_most_heat": [{"branch": 2, "at": "q = (1/17, 0, 0)", "equivalent_wavevectors": 4, "frequency_cm-1": 13, "speed_km_per_s": 2.6, "lifetime_ps": 160, "percent_of_heat": 4.6}, {"branch": 1, "at": "q = (1/17, 0, 0)", "equivalent_wavevectors": 4, "frequency_cm-1": 10, "speed_km_per_s": 1.9, "lifetime_ps": 260, "percent_of_heat": 4.2}, {"branch": 3, "at": "q = (0, 0, 1/5)", "equivalent_wavevectors": 2, "frequency_cm-1": 26, "speed_km_per_s": 4.6, "lifetime_ps": 36, "percent_of_heat": 1.9}, {"branch": 2, "at": "q = (1/17, 0, 1/5)", "equivalent_wavevectors": 8, "frequency_cm-1": 18, "speed_km_per_s": 2.1, "lifetime_ps": 43, "percent_of_heat": 1.5}, {"branch": 1, "at": "q = (1/17, 0, 1/5)", "equivalent_wavevectors": 8, "frequency_cm-1": 16, "speed_km_per_s": 1.9, "lifetime_ps": 45, "percent_of_heat": 1.3}, {"branch": 4, "at": "q = (4/17, 1/17, 2/5)", "equivalent_wavevectors": 16, "frequency_cm-1": 56, "speed_km_per_s": 2.4, "lifetime_ps": 17, "percent_of_heat": 1.0}, {"branch": 2, "at": "q = (0, 0, 1/5)", "equivalent_wavevectors": 2, "frequency_cm-1": 14, "speed_km_per_s": 2.2, "lifetime_ps": 82, "percent_of_heat": 1.0}, {"branch": 1, "at": "q = (0, 0, 1/5)", "equivalent_wavevectors": 2, "frequency_cm-1": 14, "speed_km_per_s": 2.2, "lifetime_ps": 82, "percent_of_heat": 1.0}], "heat_capacity_weighted_anharmonic_linewidth_percent_of_frequency": 2.6, "cubic_forces_at_classical_thermal_displacements_percent_of_harmonic": 18, "four_phonon_percent_of_heat_carrying_phonons_scattering": 22, "tunnelling_percent_of_conductivity": 5}, "ground_state": {"method": "r²SCAN", "program": "dft", "energy_above_hull_meV_per_atom": 18, "magnetic_order": "none"}, "notes_on_the_results": {"notes": ["The conductivity would be 33% higher without four-phonon scattering, and 1% lower in the relaxation-time approximation.", "Our own correction for the longest sound waves, which phono3py's mesh samples poorly, gives 7% of the conductivity.", "Tunnelling isn't calculated again for the mean values without four-phonon scattering, with one isotope of each element and in grains, but is held at 0.12 W/(m K).", "By the fitted force constants, the lowest optical mode at Γ is 38 cm⁻¹, moving the atoms mostly perpendicular to c, with 53% of its kinetic energy on Ag, 24% on Se and 13% on As; and the lowest mode of the waves that double the cell, at Z, is 24 cm⁻¹, moving the atoms mostly perpendicular to c, with 47% of its kinetic energy on Ag, 26% on Se and 18% on As. Under 40 cm⁻¹ the fit can be off by tens of cm⁻¹, and can hide a weak instability.", "A separate calculation of its harmonic spectrum, by frozen waves, found no imaginary mode at its own wavevectors."]}, "run_times": {"this_property": ["Drawing of randomly displaced supercells: 1 s on 4 vCPUs (AMD EPYC).", "r²SCAN single point, 88 runs: from 9 s (40 atoms, 8 k-points) to 26 s (40 atoms, 18 k-points) on 16 vCPUs (AMD EPYC), summing to 22 min.", "r²SCAN single point, 56 runs: from 22 s (24 atoms, 12 k-points) to 35 s (32 atoms, 9 k-points) on 4 vCPUs (AMD EPYC), summing to 26 min.", "r²SCAN DFPT permittivity and Born charges with their ground state (8 atoms, 100 k-points, further k-points of its own for the field's response): 1.7 min on 4 vCPUs (Intel Xeon).", "phono3py and FourPhonon, phonon Boltzmann transport with three-phonon scattering and randomly sampled four-phonon processes, after a fit of force constants to given forces (8 atoms, 1,445 three-phonon q-points): 4.2 min on 16 vCPUs (Intel Xeon).", "Together these used 8.8 vCPU-hours."]}}